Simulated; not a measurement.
{"formula": "Sc4SbP2", "space_group": "Cmcm", "property": "Bader charges", "method": {"name": "r²SCAN, with Bader's analysis of the density", "program": "our DFT code", "known_error": "In our tests on over 100 crystals, our DFT code's and VASP's mean charges of an element differed by 0.01 e in the median, and by about 0.3 e at most, in perchlorates, where our DFT code's match a calculation with all the electrons."}, "notes": ["Sites are numbered by element in the order of the structure's list, and are given only where an element's atoms differ by 0.05 e or more.", "A Bader charge is not an oxidation state: in a salt it's usually smaller, and in an alloy it also counts how the atoms share the space.", "Our own script averages the atoms' charges, and gives any maximum of the density on a bond between two like atoms of a non-metal or metalloid to those atoms.", "Electrons between the atoms, as in an electride, count as an atom's unless the density has a maximum there.", "The values leave out spin–orbit coupling."], "structure": {"cell": {"a": 3.858, "b": 12.339, "c": 12.593}, "sites": [["Sc", "4a", 0, 0, 0], ["Sc", "4c", 0, 0.4336, 0.25], ["Sc", "8f", 0, 0.2626, 0.6168], ["Sb", "4c", 0, 0.1088, 0.25], ["P", "8f", 0, 0.3669, 0.0581]], "relaxed_in": "r²SCAN", "starting_structure": "a calculated one from the Alexandria database"}, "values": {"mean_charges_e": {"Sc": 1.47, "Sb": -1.84, "P": -2.02}, "charges_of_unlike_sites_e": {"Sc1": 1.64, "Sc2": 1.45, "Sc3": 1.39}, "mean_basin_volumes_Å3": {"Sc": 13.1, "Sb": 39.9, "P": 28.9}}, "ground_state": {"method": "r²SCAN", "program": "our DFT code", "energy_above_hull_meV_per_atom": 24, "magnetic_order": "none"}, "run_times": {"this_property": ["Our DFT code, r²SCAN single point with Bader charges (14 atoms, 324 k-points, spin-polarised): 61 s on 16 vCPUs (AMD EPYC)."]}}